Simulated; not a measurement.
{"formula": "SrRhIrSi2", "space_group": "I-4m2", "property": "optical response and colour of a metal", "method": {"name": "r²SCAN", "program": "dft", "known_error": "In our tests on 21 metals, its reflectance near 633 nm missed the measured one by 4 percentage points in the median, but by 19 to 28 in copper, TiN and AuAl₂, and in an earlier test by 38 in VN."}, "notes": ["The spectrum is that of independent particles, without local fields or spin–orbit coupling. The free electrons' damping isn't calculated, but taken as 0.1 eV. The transitions between bands are smeared by 0.1 eV, and their lifetimes, which would smooth peaks and dips, are left out.", "A reflectance is a flat surface's at normal incidence, and the colour is that of its mirror reflection in daylight. They and ε are means over polarisations. The film is free-standing and has that mean ε, and the sunlight is AM1.5G. The sphere is far smaller than the wavelength, and a value for a range is a mean over photon energy. The dip is the lowest clear local minimum from 390 to 750 nm, and its place is only rough.", "The lowest plasmon is taken as the first energy at which ε₁ rises through zero with an ε₂ under 2, or under 5 if that zero is sharp. The strongest peak of energy loss can lie far higher. Over 8 eV ε₁ often grazes zero, so the plasmon can be many eV wide, and another zero could have counted. Its energy hasn't been tested against measurement."], "values": {"unscreened_plasma_energy_of_free_electrons_eV": 4.19, "least_unscreened_plasma_energy_over_polarisations_eV": 3.68, "polarisation_of_plasmon_and_onset": "along c", "lowest_plasmon_eV": 15.13, "interband_onset_eV": null, "reflectance_percent": {"450 nm": 38, "550 nm": 42, "633 nm": 43, "650 nm": 45}, "permittivity_at_633_nm": {"ε1": 1.9, "ε2": 12}, "dip_in_reflectance": {"wavelength_nm": 480, "reflectance_percent": 36}, "interband_ε2": {"0.5 eV": 15, "0.75 eV": 22, "1 eV": 22, "1.25 eV": 19, "1.5 eV": 18, "2 eV": 12, "3 eV": 11, "5 eV": 6.2}, "colour_CIELAB": {"L*": 71, "a*": 0, "b*": 5, "C*": 5}, "sunlight_absorbed_by_an_opaque_piece_percent": 49, "daylight_through_a_10_nm_film_percent": 35, "width_of_hyperbolic_range_eV": 0.0, "absorption_of_a_small_sphere_in_water_um2_per_um3": {"400 to 700 nm": 18, "700 to 1350 nm": 7.0}, "mean_interband_ε2_from_800_to_2500_nm": 20}, "structure": {"cell": {"a": 4.122, "c": 10.535}, "sites": [["Sr", "2a", 0, 0, 0], ["Rh", "2c", 0, 0.5, 0.25], ["Ir", "2d", 0, 0.5, 0.75], ["Si", "4e", 0, 0, 0.3648]], "relaxed_in": "r²SCAN", "starting_structure": "a calculated one from the Open Quantum Materials Database"}, "ground_state": {"method": "r²SCAN", "program": "dft", "energy_above_hull_meV_per_atom": 0, "magnetic_order": "none"}, "notes_on_the_results": {"notes": ["The free electrons' plasma energy is 4.19 eV (3.7 across c and 5.1 along c). The plasmon is given for light polarised along c, where the crystal conducts best. That polarisation's ε₁ first rises through zero at 2.03 eV, but with an ε₂ of 6.0 that is too damped to count as a plasmon. The lowest zero that is sharp, or has little loss, is the plasmon at 15.13 eV.", "Up to 8 eV, the mean ε₂ of the transitions between bands has local peaks of 23 at 0.9 eV and 14 at 3.3 eV. For light polarised along c, the ε₂ of the transitions between bands is already over 1 at 0.3 eV, the lowest energy that is looked at, so no onset is given. A clear window, in which it stays under 1 just above the plasmon, is looked for only where the plasmon lies under 5 eV.", "At 633 nm, by axis, ε is 3.3 + 15i across c and −0.95 + 5.9i along c. Depending on the polarisation, it reflects 46% across c and 38% along c, a contrast of 8 points.", "Between 0.5 and 5 eV, a small sphere of it in water absorbs with its most prominent peak at 1.88 eV, where its cross-section for each volume is 19 μm² per μm³ and ε is −2.4 + 6.1i for the polarisation that absorbs most. By 5 eV that cross-section has risen further, to 58. The sphere's plasmon needs ε₁ near −3.5 and a small ε₂.", "From 3.56 eV to 5.03 eV, ε₁ is negative for one polarisation and positive for another, and that is the widest of several such stretches. But to count as hyperbolic it has to be larger in size than ε₂ in both, and no such range is 0.05 eV wide. Within that stretch it comes nearest at 4.20 eV, where ε is −2.4 + 7.7i across c and 3.4 + 5.3i along c."]}, "run_times": {"this_property": ["r²SCAN single point with independent-particle optics (5 atoms, 800 k-points, 42 empty bands, k·p interpolation between the k-points): 7.4 min on 4 vCPUs (AMD EPYC)."]}}